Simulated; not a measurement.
{"property": "migration barrier, by several methods", "host": "GeO2", "host_structure": "α-quartz", "defect": "interstitial C", "charge": 0, "unpaired_electrons": 0, "definition": "The highest point of the lowest path that was found on which the guest can travel without end in at least one direction, counted from the defect's lowest form (a form is a relaxed local minimum), at a fixed charge and spin. As for diffusion in equilibrium, the path needn't pass through that form, though a guest that starts there has to get out of it first. The guest may take a host atom's site while that atom stays beside it (within 3.3 Å for the lowest form, unless the path has a lower one, and about 4.7 Å on the way, or 0.3 Å more in the larger cell). It leaves out the energy to form the defect, and any trapping at others. That path is r²SCAN's, for travel along [0 0 1]. A rough first look in r²SCAN tried the charges +4, +2, 0 and −2. This one was taken as the lowest of those over part of the gap. It needn't be the stable one at a given Fermi level.", "in_every_method": "The structures are r²SCAN's, in fixed supercells on the host's r²SCAN lattice, and the other methods' values are at those. A method shares the doubts of those that it builds on. There is no zero-point, thermal or spin–orbit term, and the two functionals have no added dispersion term. The values are for supercells with no spin polarisation, and a state with opposite moments on two parts of the defect can be lower.", "check_against_measurements": "The only measured barriers of interstitials in oxides were of H, Li and He in TiO₂, SnO₂ and In₂O₃. The methods agreed far better with each other than with those. The search can miss a lower form or path, which no later method would mend, and a measured barrier can include trapping or be along a harder direction.", "methods": [{"method": "r²SCAN", "program": "dft", "how": "Plane-wave PAW DFT, on the host's r²SCAN lattice, with the supercell fixed and all atoms free. Forms were relaxed from many starts and joined by climbing-image elastic bands, in r²SCAN at 420 eV, in 72 sites with one mean-value k-point. The search then went on from its low forms and hops in 243 sites with the Γ point. In all it took 224 relaxations and 211 bands in r²SCAN. r²SCAN's barrier is from single points on the deciding structures, at 520 eV with one mean-value k-point. Those runs were made earlier, and aren't among the times below.", "known_error": "It missed 5 measured barriers in oxides by 0.42 eV on average (at worst 1.16 too low).", "barrier_eV": 2.72}, {"method": "HSE06", "program": "dft", "how": "r²SCAN's value, plus the change from r²SCAN to HSE06 in self-consistent single points, in 72 sites at 520 eV with one mean-value k-point.", "known_error": "It missed 5 measured barriers in oxides by 0.44 eV on average (at worst 1.17 too low).", "barrier_eV": 2.77}, {"method": "RPA+ on r²SCAN's orbitals", "program": "dft", "how": "r²SCAN's value, plus the change from r²SCAN to exact exchange with random-phase correlation and a local short-range correction, evaluated once on r²SCAN's orbitals. That is for the whole cell of 72 sites at 500 eV, without the cores' correlation, at the one k-point (½, ½, 0).", "known_error": "It missed 5 measured barriers in oxides by 0.47 eV on average (at worst 1.16 too low). Another k-point moved its change by up to 0.24 eV in a test with a small gap, and by 0.03 or less in four others.", "barrier_eV": 2.99, "each_run_with_its_scf": ["14.0 minutes on 32 vCPUs, with 20 GiB", "13.8 minutes on 32 vCPUs, with 20 GiB"]}, {"method": "RPA+ on HSE06's orbitals", "program": "dft", "how": "HSE06's value, plus the change from HSE06 to exact exchange with random-phase correlation and a local short-range correction, evaluated once on HSE06's orbitals. That is for the whole cell of 72 sites at 500 eV, without the cores' correlation, at the one k-point (½, ½, 0).", "known_error": "It missed 5 measured barriers in oxides by 0.47 eV on average (at worst 1.16 too low). Other k-points moved its change by up to 0.05 eV in five hops in Si and Ge.", "barrier_eV": 2.99, "each_run_with_its_scf": ["17.8 minutes on 32 vCPUs, with 24 GiB", "15.7 minutes on 32 vCPUs, with 24 GiB"]}, {"method": "CCSD(T) embedded in RPA+", "program": "dft", "how": "The value in RPA+ on HSE06's orbitals, plus the change when coupled cluster with singles, doubles and perturbative triples replaces it for 58 electrons on and around 1 C, 3 O and 3 Ge, in the same cell and at the same k-point. It keeps about 8 to 11 virtual natural orbitals for each occupied one, with an MP2 correction for more. The rest of the crystal stays in RPA+.", "known_error": "It missed 5 measured barriers in oxides by 0.46 eV on average (at worst 1.13 too low). A larger region or more virtual orbitals moved it by up to 0.03 eV in five simple closed-shell hops.", "barrier_eV": 3.01, "each_run_with_its_scf_and_rpa": ["76.5 minutes on 32 vCPUs, with 32 GiB", "45.4 minutes on 32 vCPUs, with 33 GiB"]}], "warnings_in_those_runs": {"correlation_precision": "With these settings, the correlated method runs partly below double precision."}, "structures": {"about": "r²SCAN's places in the smaller cell, in Å, of the atoms near the change, at the minimum and then at the saddle, where like atoms are paired by nearness. The saddle needn't lie beside the minimum, so the arrows needn't show a single hop, and an atom's periodic image may be nearer to the guest than the place that is shown. A star marks CCSD(T)'s region.", "unit_cell_ang": [[4.986, 0.0, 0.0], [-2.493, 4.318, 0.0], [0.0, 0.0, 5.677]], "supercell_ang": [[9.973, 0.0, 0.0], [-4.986, 8.637, 0.0], [0.0, 0.0, 11.354]], "atoms": ["C* 0.00 0.00 0.00 → 0.58 -0.41 -0.66", "O* -0.33 -0.84 -2.78 → 0.81 -0.54 -1.99", "O* -0.40 -3.08 -4.54 → -0.31 -2.39 -4.28", "O* 0.68 -0.95 0.26 → 0.55 -1.33 0.12", "Ge* 0.41 -2.36 -3.17 → 0.74 -2.14 -2.90", "Ge* -2.04 -2.76 -5.04 → -1.94 -2.58 -4.87", "Ge* -1.33 -0.41 -1.39 → -1.93 -0.40 -1.30", "Ge 0.48 1.74 0.75 → 0.63 1.38 0.33", "O 2.78 0.89 -1.72 → 2.97 1.04 -1.67", "O -2.88 -2.05 -3.68 → -2.89 -2.05 -3.50", "O 2.07 -2.07 -3.65 → 2.32 -2.16 -3.59", "O 0.30 -3.38 -1.75 → 0.29 -3.36 -1.75", "O -2.72 -4.30 -5.48 → -2.43 -4.16 -5.45", "O 2.94 -1.76 -0.74 → 3.01 -1.75 -0.73", "O -2.41 0.86 -1.90 → -2.99 0.90 -1.95", "O 0.24 2.73 -0.69 → 0.26 2.62 -0.84", "O -2.17 -1.72 -6.44 → -2.18 -1.58 -6.28", "O -0.14 -0.01 -5.60 → -0.06 0.10 -5.67", "O 2.16 1.52 1.18 → 2.21 1.38 1.08", "O 0.29 -3.34 -7.37 → 0.39 -3.46 -7.44", "O -2.24 -1.76 -0.74 → -2.80 -1.68 -0.40", "O -0.18 -0.81 2.97 → -0.20 -0.90 2.99", "O -0.43 2.15 -3.63 → -0.57 1.94 -3.49", "O 2.31 -4.30 -5.51 → 2.35 -4.36 -5.57", "Ge 3.88 -0.38 -1.23 → 3.93 -0.36 -1.23", "O -0.38 2.39 2.14 → -0.33 1.80 1.77", "O 2.08 1.30 -4.49 → 2.03 1.31 -4.37", "Ge 1.28 -4.68 -6.87 → 1.44 -4.78 -7.02"]}, "run_times": ["r²SCAN single point, in the DFT code, 2 runs (73 atoms): 8 to 11 s each on 16 vCPUs (AMD EPYC).", "HSE06 single point, in the DFT code, 2 runs (73 atoms): 31 to 42 s each on 16 vCPUs (AMD EPYC).", "RPA+ single point on r²SCAN's orbitals, in the DFT code, 2 runs (73 atoms): 828 to 843 s each on 32 vCPUs (AMD EPYC).", "RPA+ single point on HSE06's orbitals, in the DFT code, 2 runs (73 atoms): 941 to 1,070 s each on 32 vCPUs (AMD EPYC).", "CCSD(T) within RPA+ single point on HSE06's orbitals, in the DFT code, 2 runs (73 atoms): 2,726 to 4,589 s each on 32 vCPUs (AMD EPYC)."]}